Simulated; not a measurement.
{"formula": "Nb0.25V0.75", "space_group": "Im-3m", "property": "random alloy", "of": {"alloy": "Nb1-xVx", "x": 0.75}, "method": {"name": "r²SCAN on a special quasirandom cell of 60 atoms, at 0 K and without the entropy of mixing", "program": "The DFT code, and icet 4.0 for the arrangement", "known_error": "In our tests on six alloys of two metals, the mixing energy missed the measured or fitted one by 17 meV per atom on average, and by 48 in Cu–Au."}, "notes": ["Neither end member was found to have moments, and the cell was calculated without spin.", "The distances are means over each shared site's 8 nearest atoms.", "The formation energy is relative to bcc V and bcc Nb.", "Our list of phases has no other structure of this formula, so none was compared."], "values": {"mixing_energy_meV_per_atom": 48.6, "interaction_parameter_eV_per_shared_site": 0.259, "formation_energy_eV_per_atom": 0.049, "density_g_per_cm3": 7.04, "volume_Å3_per_atom": 14.5, "volume_above_vegards_law_percent": 1.0, "mean_nearest_neighbour_distances_Å": {"Nb–Nb": 2.74, "Nb–V": 2.7, "V–V": 2.63}}, "structure": {"cell": {"a": 3.072}, "sites": [[{"Nb": 0.25, "V": 0.75}, "2a", 0, 0, 0]], "relaxed_in": "r²SCAN", "starting_structure": "one between the relaxed Nb and V, both begun in the structure of Nb, which is a measured one from the Crystallography Open Database"}, "ground_state": {"method": "r²SCAN", "program": "dft", "energy_above_hull_meV_per_atom": 96}, "notes_on_the_results": {"notes": ["Among measured and predicted phases the hull is of NbV2 (P6_3/mmc) and V in its lowest form, and lies 47 meV per atom below the end members in this structure, from which the mixing energy is taken.", "The mixing energy takes the end members on the cell's own k-points, and would be 49.0 meV per atom with them on their usual meshes. In our tests on small cells of metals, the k-points left errors of up to 4 meV per atom in the mixing energy.", "The structure is the supercell's average, in Nb's symmetry, and the atoms lie up to 0.17 Å from its sites. A learned potential took the relaxation's first steps, and DFT finished it."]}, "run_times": {"this_property": ["r²SCAN single point, 14 runs: from 1 s (1 atom, 8×8×8 k-mesh, spin-polarised) to 31 s (1 atom, 7,500 k-points) on 4 vCPUs, summing to 1.7 min.", "r²SCAN single point (60 atoms, 5×5×5 k-mesh): 13 min on 16 vCPUs (AMD EPYC).", "r²SCAN relaxation, 7 runs (1 atom): from 5 s (17×17×17 k-mesh, 5 steps) to 29 s (26×26×26 k-mesh, spin-polarised, 4 steps) on 4 vCPUs (AMD EPYC), summing to 83 s.", "r²SCAN relaxation (60 atoms, 60 k-points, 2 steps): 9.7 min on 16 vCPUs (AMD EPYC).", "r²SCAN single point with band energies, 2 runs (1 atom): 1 s (15×15×15 k-mesh, bands at 467 k-points) and 3 s (14×14×14 k-mesh, bands at 376 k-points) on 4 vCPUs.", "The learned potential PET-OMat, first guess at the structure, which DFT may not use (1 atom): 11 s on 4 vCPUs (Intel Xeon).", "The learned potential PET-MAD, relaxations of the shaken end members, with the choice of their supercell (60 atoms): 46 s on 4 vCPUs (Intel Xeon).", "icet and the learned potential PET-MAD, search for a special quasirandom structure, and its relaxation to start DFT from (60 atoms): 32 s on 4 vCPUs (Intel Xeon).", "r²SCAN relaxation, unconverged (60 atoms, 60 k-points, 6 steps): 22 min on 16 vCPUs (AMD EPYC).", "Together these used 12 vCPU-hours.", "Its runs, timed or not, include those on its pure end members."]}}